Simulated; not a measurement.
{"formula": "HgIn2Te2", "space_group": "P2_1/m", "property": "surface energy and work function", "of": {"face": "(1 0 0)", "termination": "Te, with In at 0.17 Å, Te at 0.32 Å and HgIn at 0.52 Å beneath it as cut"}, "method": {"name": "r²SCAN+rVV10 on a slab", "program": "dft", "known_error": "In our r²SCAN tests, work functions were 0.2 eV too low on average and up to 0.7 (37 faces of 16 crystals), and five elements' mean surface energies within 21% of measurement; compounds' are untested."}, "notes": ["The surface stress is rough: in our test on one face of a metal, it went from 0.8 to 1.9 N/m with the mesh and the thickness.", "The cut breaks 8.2 In–Te (3.07 to 3.09 Å) bonds per nm², for the two new faces together.", "The slab is bare and stoichiometric. A learned potential (PET-OMat) chose its cut and starting positions, from which r²SCAN+rVV10 relaxed it. A reconstruction may have been missed, and no other thickness was tried.", "The values leave out spin–orbit coupling."], "caution": "Some of these results are doubtful; see the notes after them.", "values": {"surface_energy_J_per_m2": 0.34, "work_function_eV": 4.43, "tensile_surface_stress_averaged_over_directions_N_per_m": 0.6, "outer_atoms_move_out_from_slab_middle_A": {"Te": 0.11}}, "structure": {"cell": {"a": 6.159, "b": 4.251, "c": 11.544, "beta": 94.18}, "sites": [["Hg", "2e", 0.2003, 0.25, 0.0392], ["In", "2e", 0.738, 0.25, 0.3929], ["In", "2e", 0.7892, 0.25, 0.7873], ["Te", "2e", 0.2378, 0.25, 0.4047], ["Te", "2e", 0.2904, 0.25, 0.788]], "relaxed_in": "r²SCAN+rVV10", "starting_structure": "a calculated one from the Alexandria database", "slab": {"atoms": 30, "thickness_A": 18.4, "surface_cell": {"a": 4.25, "b": 11.54, "gamma": 90.0}}}, "ground_state": {"method": "r²SCAN+rVV10", "program": "dft", "energy_above_hull_meV_per_atom": 86, "magnetic_order": "none"}, "notes_on_the_results": {"notes": ["The atoms of so soft a crystal can stay where the learned potential left them, with forces under the limit, so the outer atoms' moves are unsure.", "Another cut of this face, which the learned potential puts about as low or lower, wasn't calculated to the end or failed a check."]}, "run_times": {"this_property": ["The learned potential PET-OMat, first guess at the structure, which DFT may not use (10 atoms): 12 s on 4 vCPUs (AMD EPYC).", "The learned potential PET-OMat, screening and relaxations of candidate slabs, 3 runs (at most 112 atoms): from 69 s (1 face) to 4.9 min (14 faces) on 16 vCPUs, summing to 8.2 min.", "r²SCAN+rVV10 relaxation in a fixed cell (10 atoms, 54 k-points, cell with vacuum, 6 steps): 28 s on 4 vCPUs (AMD EPYC 9R45).", "r²SCAN+rVV10 relaxation in a fixed cell (20 atoms, 25 k-points, cell with vacuum, 7 steps): 53 s on 16 vCPUs (AMD EPYC).", "r²SCAN+rVV10 single point (10 atoms, 117 k-points, cell with vacuum): 76 s on 4 vCPUs (AMD EPYC 7R32).", "r²SCAN+rVV10 single point, 3 runs: from 22 s (10 atoms, 780 k-points) to 4.0 min (20 atoms, 64 k-points, cell with vacuum) on 16 vCPUs, summing to 5.3 min.", "r²SCAN+rVV10 single point (20 atoms, 384 k-points): 5 s on one H100 GPU.", "r²SCAN+rVV10 relaxation in a fixed cell, 3 runs (30 atoms, cell with vacuum): from 73 s (36 k-points, 11 steps) to 3.8 min (36 k-points, 7 steps) on 16 vCPUs, summing to 6.3 min.", "r²SCAN+rVV10 single point, 4 runs: from 12 s (10 atoms, 715 k-points) to 60 s (30 atoms, 65 k-points, cell with vacuum) on 16 vCPUs, summing to 2.3 min.", "Together these used 6.3 vCPU-hours and 5 s of an H100.", "These runs were for 5 cuts of its faces together."]}}